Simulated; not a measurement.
{"formula": "Ti7TaN8", "space_group": "Fm-3m", "property": "dilute substitutional solute", "of": {"solute": "Mn"}, "method": {"name": "r²SCAN supercell, relaxed in a fixed cell and corrected for its strain", "program": "dft", "known_error": "In pure non-magnetic metals, plain r²SCAN missed 22 measured heats of solution by 0.13 eV on average and up to 0.5, 32 changes of volume by 0.6 Å³ and up to 3.8, with transition metals' the worst, and 18 bindings with a vacancy by 0.07 eV and up to 0.2, and all three heats at saturation were 0.3 to 0.7 eV too high; no compound was checked."}, "notes": ["One atom of Mn took the place of one of Ta or Ti or N in a supercell of 96 atoms that repeats every 10.4 Å, and the atoms were relaxed in the fixed cell. Each of five unlike sites was calculated.", "No site between the atoms was calculated. Each relaxation kept its starting symmetry, so a lower form with less would have been missed. Zero-point motion and the entropy of vibrations are left out.", "An element's sites are numbered in the order in which the structure lists them.", "The values leave out spin–orbit coupling."], "structure": {"cell": {"a": 8.513}, "sites": [["Ti", "4a", 0, 0, 0], ["Ti", "24d", 0, 0.25, 0.25], ["Ta", "4b", 0.5, 0.5, 0.5], ["N", "8c", 0.25, 0.25, 0.25], ["N", "24e", 0.2483, 0, 0]], "relaxed_in": "r²SCAN", "starting_structure": "an ordered model of a disordered alloy, made by putting other elements into a structure from the Materials Project or the Crystallography Open Database and relaxing it with the learned potential PET-OMat"}, "values": {"replaces": "Ta", "heat_of_solution_from_its_element_eV": -0.42, "chemical_potential_of_the_replaced_atom_for_that_heat_from_its_element_eV": -1.56, "heat_of_solution_at_saturation_eV": -0.21, "change_of_volume_Å3_per_solute_atom": -1.4, "solute_moment_μB": 3.7}, "ground_state": {"method": "r²SCAN", "program": "dft", "energy_above_hull_meV_per_atom": 30, "magnetic_order": "none"}, "notes_on_the_results": {"notes": ["Its heat of solution on Ta is −0.42 eV, counted from antiferromagnetic δ-Mn (space group Im-3m, lower in r²SCAN than its usual form), so dissolving it gives off heat. That is for the growth of the host that favours the solute most, with a chemical potential, counted from the element at 0 K, of −1.56 eV for Ta, in equilibrium with solid TiN from the Materials Project and solid TiTa₉N₁₂ from our own calculations. It would be 0.00 eV on Ti2, 0.15 eV on Ti1, 5.47 eV on N1 and 5.51 eV on N2, in the growth that favours each. So those differences aren't site preferences. In a growth in which the host is poorest in Ta, the Mn prefers the site of Ta to that of Ti2 by 0.42 eV. In a growth in which the host is poorest in Ti, the Mn prefers the site of Ta to that of Ti2 by 0.42 eV. In a growth in which the host is poorest in N, the Mn prefers the site of Ta to that of Ti2 by 0.42 eV. At saturation the heat on Ta is −0.21 eV, with chemical potentials, counted from the elements at 0 K, of −0.21 eV for Mn and −1.56 eV for Ta, in equilibrium with solid TiN from the Materials Project, solid Mn₃N₂ from the Materials Project and solid TiTa₉N₁₂ from our own calculations. That heat depends on how stable solid TiTa₉N₁₂ really is, for which only a predicted structure was used. With little or no cost even then, it may dissolve far beyond the dilute limit, or form a compound that isn't listed. The host lies 30 meV per atom above its competing phases, which set the chemical potentials. Its own atoms' are on average that much higher, and one element's may be several times that, which would shift the heats.", "Relaxing moves the nearest atoms: 6 N by 0.02 Å outwards on average. By the cell's stress and the host's bulk modulus, each atom of Mn would shrink the crystal by 1.4 Å³, or 15% of a mean atom's volume. The Mn has a moment of 3.72 μB. A real solute's may fluctuate or be screened, which this calculation can't show, and its size and heat depend on it. The cell has a net moment of 4.12 μB, along the solute's."]}, "run_times": {"this_property": ["Choice of a supercell: 6 s on 16 vCPUs (AMD EPYC).", "r²SCAN single point, 3 runs (16 atoms, 1,080 k-points): 57 to 68 s each on 4 vCPUs (AMD EPYC), summing to 3.2 min.", "r²SCAN single point, 10 runs (96 atoms): from 70 s (3×3×3 k-mesh, spin-polarised) to 8.3 min (180 k-points, spin-polarised) on 16 vCPUs, summing to 42 min.", "r²SCAN relaxation in a fixed cell, 17 runs (96 atoms, 3×3×3 k-mesh): from 45 s (4 steps) to 6.3 min (spin-polarised, 7 steps) on 16 vCPUs (AMD EPYC), summing to 39 min.", "Together these used 22 vCPU-hours.", "Its runs, timed or not, include those on the perfect crystal, but not any shared ones behind its elements' energies and its competing phases."]}}